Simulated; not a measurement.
{"formula": "SrSnTa2O7", "space_group": "I-4m2", "property": "electric field gradients and quadrupole couplings", "method": {"name": "r²SCAN", "program": "dft", "known_error": "In our tests on 74 crystals, 83 quadrupole couplings of various elements lay typically 10% from the measured ones, and within 25% four times in five, though small ones can be far off."}, "notes": ["The gradients are for atoms at rest. Vzz is the tensor's principal value of largest size. A coupling is the size of eQVzz/h, for the isotope's tabulated quadrupole moment Q (Stone, IAEA, INDC(NDS)-0833, 2021). A site's number counts its element's sites in the structure's order.", "Spin–orbit coupling is left out, which can move the gradients at and beside Sn and Ta. In our tests it moved some heavy elements' by next to nothing, and Bi's in Bi₂Se₃ by over half."], "values": {"sites": {"Sr": {"Vzz_1e21_V_per_m2": -0.018, "asymmetry": 0.0, "isotope": "87Sr", "quadrupole_coupling_size_MHz": 0.136, "highest_NQR_line_MHz": 0.023}, "Sn": {"Vzz_1e21_V_per_m2": 2.87, "asymmetry": 0.0}, "Ta": {"Vzz_1e21_V_per_m2": -6.91, "asymmetry": 0.43, "isotope": "181Ta", "quadrupole_coupling_size_MHz": 530, "highest_NQR_line_MHz": 111}, "O1": {"Vzz_1e21_V_per_m2": 2.61, "asymmetry": 0.0, "Vzz_axis": "along c (towards a neighbouring Ta)", "isotope": "17O", "quadrupole_coupling_size_MHz": 1.62, "highest_NQR_line_MHz": 0.485}, "O2": {"Vzz_1e21_V_per_m2": 2.86, "asymmetry": 0.13, "Vzz_axis": "at right angles to c", "isotope": "17O", "quadrupole_coupling_size_MHz": 1.77, "highest_NQR_line_MHz": 0.53}, "O3": {"Vzz_1e21_V_per_m2": 1.98, "asymmetry": 0.17, "Vzz_axis": "at right angles to c (towards a neighbouring Ta)", "isotope": "17O", "quadrupole_coupling_size_MHz": 1.23, "highest_NQR_line_MHz": 0.366}, "O4": {"Vzz_1e21_V_per_m2": 2.88, "asymmetry": 0.66, "Vzz_axis": "at right angles to c (towards a neighbouring Ta)", "isotope": "17O", "quadrupole_coupling_size_MHz": 1.78, "highest_NQR_line_MHz": 0.498}}}, "structure": {"cell": {"a": 3.952, "c": 20.946}, "sites": [["Sr", "2a", 0, 0, 0], ["Sn", "2c", 0, 0.5, 0.25], ["Ta", "4e", 0, 0, 0.4007], ["O", "2b", 0, 0, 0.5], ["O", "4e", 0, 0, 0.3099], ["O", "4f", 0, 0.5, 0.0915], ["O", "4f", 0, 0.5, 0.5879]], "relaxed_in": "r²SCAN", "starting_structure": "a calculated one from the Alexandria database"}, "ground_state": {"method": "r²SCAN", "program": "dft", "energy_above_hull_meV_per_atom": 126, "magnetic_order": "none"}, "notes_on_the_results": {"notes": ["By Löwdin's projections, O1's p orbital along the axis of Vzz holds 1.63 electrons, and the two across it 1.70 each on average; O2's p orbital along the axis of Vzz holds 1.58 electrons, and the two across it 1.67 each on average; O4's p orbital along the axis of Vzz holds 1.61 electrons, and the two across it 1.69 each on average. These counts move charge from anions to cations, so they compare only between sites with like neighbours, and to about 0.03 electron. In our tests an imbalance of under 0.2 electron followed the gradient poorly.", "The remaining notes are on the crystal's structure and ground state.", "At its size, the gap in r²SCAN is typically 20 to 40% too narrow, by our tests, and can be under half the real one."]}, "run_times": {"this_property": ["r²SCAN single point with electric field gradients (11 atoms, 256 k-points): 14 s on 4 vCPUs (AMD EPYC).", "r²SCAN single point (11 atoms, 256 k-points): 15 s on 4 vCPUs (AMD EPYC).", "Together these used 1.9 vCPU-minutes."]}}